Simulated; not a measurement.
{"formula": "La2OSBr2", "space_group": "Pmc2_1", "property": "refractive index and optical absorption", "method": {"name": "r²SCAN+rVV10 by independent particles, moved to HSE06's gap, without excitons, local fields, phonons or spin–orbit coupling", "program": "dft", "known_error": "In our tests on 54 crystals with direct gaps over 1.2 eV, it missed the refractive index measured below the gap by 3% on average, while Abbe numbers were about a quarter too high, and absorption near the edge was often only half the measured."}, "notes": ["Local fields would lower the index and the absorption most for light polarised perpendicular to its layers. In our tests on four layered semiconductors, that index less the one within the layers was 0.2 to 0.6 too high, so a large birefringence may be half the real one, and a small one many times too small or of the wrong sign. r²SCAN+rVV10 misplaces the f levels of La, so the transitions from or to them are unreliable.", "The onsets share the error of HSE06's gap. In our tests on 150 semiconductors to which it gave 1 to 4 eV, HSE06 missed the measured gap by 0.3 eV on average, and was up to about 1 eV too narrow in ionic ones.", "The remaining notes are on the crystal's structure and ground state.", "The gap in r²SCAN+rVV10 is typically 20 to 30% too narrow, by our tests."], "caution": "Some of these results are doubtful; see the notes after them.", "values": {"refractive_index_at_long_wavelengths": 2.12, "electronic_permittivity": 4.49, "refractive_index_at_589_nm": 2.19, "refractive_index_at_589_nm_by_polarisation": {"along a": 2.22, "along b": 2.14, "along c": 2.21}, "birefringence_at_long_wavelengths": 0.068, "birefringence_at_589_nm": 0.075, "abbe_number": 22, "onset_of_direct_absorption_at_1_per_μm_eV": 3.67, "onset_above_band_gap_eV": 0.09, "onset_of_direct_absorption_at_10_per_μm_eV": 4.54, "direct_absorption_at_589_nm_per_μm": 0, "efficiency_of_an_ideal_solar_cell_0.5_μm_thick_by_direct_absorption_percent": 0.6}, "structure": {"cell": {"a": 4.164, "b": 10.415, "c": 7.283}, "sites": [["La", "2a", 0, 0.0794, 0], ["La", "2b", 0.5, 0.239, 0.416], ["O", "2a", 0, 0.137, 0.3416], ["S", "2b", 0.5, 0.0538, 0.7023], ["Br", "2a", 0, 0.3986, 0.6132], ["Br", "2b", 0.5, 0.3021, 0.0206]], "relaxed_in": "r²SCAN+rVV10", "starting_structure": "a calculated one from the Alexandria database"}, "ground_state": {"method": "r²SCAN+rVV10", "program": "dft", "energy_above_hull_meV_per_atom": 98, "magnetic_order": "none"}, "notes_on_the_results": {"notes": ["Every transition is moved up by 0.69 eV, which makes the least direct gap 3.62 eV, as in HSE06. The band gap in HSE06 is 3.58 eV, and without phonons nothing is absorbed between the two.", "The transition across r²SCAN+rVV10's least direct gap, at Γ, is forbidden or nearly so: its Kane energy 2|p|²/m is under 0.01 eV. The first transition at that point whose mean Kane energy is 1 eV or more lies 1.37 eV higher.", "Some polarisation reaches 1 per μm at 3.64 eV, and at 4.13 eV all of them do, a spread of 0.49 eV. By axis, it is first reached at 3.72 eV along a, 4.13 eV along b and 3.64 eV along c.", "Up to 11 eV, the mean ε₂, smoothed by 0.1 eV, has peaks of 6.2 at 6.9 eV, 6.3 at 7.8 eV and 6.2 at 9.0 eV.", "Spin–orbit coupling, which is left out, narrows the band gap by 0.07 eV, and may move the onsets by as much.", "The remaining notes are on the crystal's structure and ground state.", "The crystal's relaxation moved far from the starting structure."]}, "run_times": {"this_property": ["HSE06 single point (12 atoms, 32 k-points): 32 s on 16 vCPUs (Intel Xeon).", "r²SCAN+rVV10 single point with independent-particle optics (12 atoms, 60 k-points, 30-point k-mesh for the optics, 154 bands, k·p interpolation between the k-points): 2.1 min on 4 vCPUs (Intel Xeon).", "r²SCAN+rVV10 single point with independent-particle optics (12 atoms, 60 k-points, 1 k-point for the optics, 74 empty bands): 73 s on 4 vCPUs (Intel Xeon).", "Together these used 22 vCPU-minutes."]}}